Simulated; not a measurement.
{"formula": "Bi3S4", "space_group": "C2/m", "property": "surface energy and work function", "of": {"face": "(0 0 1)", "terminations": ["half a plane of Bi, with S at 1.09 Å beneath it as cut", "half a plane of Bi, with S at 1.79 Å beneath it as cut"]}, "method": {"name": "r²SCAN+rVV10 on a slab", "program": "dft", "known_error": "In our r²SCAN tests, work functions were 0.2 eV too low on average and up to 0.7 (37 faces of 16 crystals), and five elements' mean surface energies within 21% of measurement; compounds' are untested."}, "notes": ["The surface stress is rough: in our test on one face of a metal, it went from 0.8 to 1.9 N/m with the mesh and the thickness.", "The cut leaves half of one plane on each side, and a face that ends in a whole plane can have very different values.", "The cut breaks 13.6 Bi–S (2.74 to 3.07 Å) bonds per nm², for the two new faces together.", "The slab's two sides differ, so its energy and stress are their means, and any pair of numbers is in the order of the terminations.", "The slab is bare and stoichiometric. A learned potential (PET-OMat) chose its cut and starting positions, from which r²SCAN+rVV10 relaxed it, with its middle held. A reconstruction may have been missed, and no other thickness was tried.", "The values leave out spin–orbit coupling."], "caution": "Some of these results are doubtful; see the notes after them.", "structure": {"cell": {"a": 14.834, "b": 3.961, "c": 7.173, "beta": 113.12}, "sites": [["Bi", "2a", 0, 0, 0], ["Bi", "4i", 0.2736, 0, 0.2846], ["S", "4i", 0.1274, 0, 0.4507], ["S", "4i", 0.3691, 0, 0.0125]], "relaxed_in": "r²SCAN+rVV10", "starting_structure": "a calculated one from the Alexandria database", "slab": {"atoms": 28, "thickness_A": 13.2, "surface_cell": {"a": 7.68, "b": 7.92, "gamma": 104.9}}}, "values": {"mean_surface_energy_J_per_m2": 0.32, "work_function_eV": [3.7, 3.78], "mean_tensile_surface_stress_averaged_over_directions_N_per_m": 0.3, "outer_atoms_move_out_from_slab_middle_A": [{"Bi": -0.67}, {"Bi": -0.15}]}, "ground_state": {"method": "r²SCAN+rVV10", "program": "dft", "energy_above_hull_meV_per_atom": 141, "magnetic_order": "none"}, "notes_on_the_results": {"notes": ["The atoms of so soft a crystal can stay where the learned potential left them, with forces under the limit, so the outer atoms' moves are unsure.", "Another cut of this face gives 0.32 J/m², as the mean of its two sides.", "Another cut of this face gives 0.42 J/m².", "The remaining notes are on the crystal's structure and ground state.", "Another structure of this formula, one built by analogy with a form of Bi₃Se₄, in space group R-3m, lies 28 meV per atom below the crystal.", "Spin–orbit coupling takes the ground state's density of states at the Fermi level from 0.29 to 0.42 per eV per atom."]}, "run_times": {"this_property": ["The learned potential PET-OMat, first guess at the structure, which DFT may not use (7 atoms): 10 s on 4 vCPUs (Intel Xeon).", "The learned potential PET-OMat, screening and relaxations of candidate slabs, 3 runs (at most 112 atoms): from 33 s (1 face) to 2.9 min (15 faces) on 16 vCPUs, summing to 4.7 min.", "r²SCAN+rVV10 relaxation in a fixed cell, 6 runs (cell with vacuum): from 25 s (21 atoms, 50 k-points, 7 steps) to 4.2 min (56 atoms, 20 k-points, 8 steps) on 16 vCPUs, summing to 8.6 min.", "r²SCAN+rVV10 single point, 11 runs: from 15 s (7 atoms, 1,078 k-points) to 2.9 min (56 atoms, 42 k-points, cell with vacuum) on 16 vCPUs, summing to 11 min.", "r²SCAN+rVV10 single point with band energies (28 atoms, 56 k-points, bands at 20 k-points, cell with vacuum): 2.1 min on 16 vCPUs (Intel Xeon).", "Together these used 7.0 vCPU-hours.", "These runs were for 6 cuts of its faces together."]}}